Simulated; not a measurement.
{"formula": "Rh3Zn2Ge", "space_group": "Cmmm", "property": "electric field gradients and quadrupole couplings", "method": {"name": "r²SCAN", "program": "dft", "known_error": "In our tests on 74 crystals, 83 quadrupole couplings of various elements lay typically 10% from the measured ones, and within 25% four times in five, though small ones can be far off."}, "notes": ["The gradients are for atoms at rest. Vzz is the tensor's principal value of largest size. A coupling is the size of eQVzz/h, for the isotope's tabulated quadrupole moment Q (Stone, IAEA, INDC(NDS)-0833, 2021). A site's number counts its element's sites in the structure's order."], "caution": "Some of these results are doubtful; see the notes after them.", "values": {"sites": {"Rh1": {"Vzz_1e21_V_per_m2": 2.87, "asymmetry": 0.62}, "Rh2": {"Vzz_1e21_V_per_m2": -2.41, "asymmetry": 0.07}, "Zn1": {"Vzz_1e21_V_per_m2": 1.22, "asymmetry": 0.72, "Vzz_axis": "along b", "isotope": "67Zn", "quadrupole_coupling_size_MHz": 3.59, "highest_NQR_line_MHz": 0.995}, "Zn2": {"Vzz_1e21_V_per_m2": -1.88, "asymmetry": 0.17, "Vzz_axis": "along c", "isotope": "67Zn", "quadrupole_coupling_size_MHz": 5.55, "highest_NQR_line_MHz": 1.65}, "Zn3": {"Vzz_1e21_V_per_m2": 1.85, "asymmetry": 0.57, "Vzz_axis": "along c", "isotope": "67Zn", "quadrupole_coupling_size_MHz": 5.46, "highest_NQR_line_MHz": 1.55}, "Ge": {"Vzz_1e21_V_per_m2": -1.01, "asymmetry": 0.09, "isotope": "73Ge", "quadrupole_coupling_size_MHz": 4.79, "highest_NQR_line_MHz": 0.798}}}, "structure": {"cell": {"a": 4.222, "b": 12.686, "c": 5.994}, "sites": [["Rh", "4k", 0, 0, 0.253], ["Rh", "8n", 0, 0.3296, 0.2609], ["Zn", "2b", 0.5, 0, 0], ["Zn", "2c", 0.5, 0, 0.5], ["Zn", "4i", 0, 0.1666, 0], ["Ge", "4j", 0, 0.1601, 0.5]], "relaxed_in": "r²SCAN", "starting_structure": "a calculated one from the Alexandria database"}, "ground_state": {"method": "r²SCAN", "program": "dft", "energy_above_hull_meV_per_atom": 18, "magnetic_order": "none"}, "notes_on_the_results": {"notes": ["At Rh1, Rh2 and Ge, a coarser mesh of k-points may change the gradient by up to a quarter, or by 0.04 × 10²¹ V/m² where it is small.", "The remaining notes are on the crystal's structure and ground state.", "The crystal lies 18 meV per atom above another structure of this formula, one built by analogy with a form of Mg₂Rh₃Ge, in space group P-3m1."]}, "run_times": {"this_property": ["r²SCAN single point with electric field gradients (12 atoms, 1,152 k-points): 41 s on 16 vCPUs (Intel Xeon).", "r²SCAN single point with electric field gradients (12 atoms, 540 k-points): 64 s on 4 vCPUs (Intel Xeon).", "Together these used 15 vCPU-minutes."]}}